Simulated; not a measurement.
{"formula": "La2AgGa", "space_group": "P4/mmm", "property": "magnetic moments under pressure", "method": {"name": "r²SCAN, from cells of slightly less and more volume with the shape and atoms relaxed, at 0 K", "program": "dft", "known_error": "In our tests of r²SCAN on three strongly magnetic metals, the net moment's fall with pressure was within 12% of the measured one in two of them, but three times too small in YFe₂, and in 29 crystals whose d ln m/d ln V was 1 or more, another meta-GGA found no magnetic order in half, and typically differed by a factor of two in the rest."}, "caution": "The crystal's structure or ground state is in some doubt; see the notes after the results.", "values": {"log_moment_slope_with_log_volume": -2.06, "hydrostatic_bulk_modulus_GPa": 53.7}, "structure": {"cell": {"a": 5.401, "c": 3.768}, "sites": [["La", "2e", 0, 0.5, 0.5], ["Ag", "1a", 0, 0, 0], ["Ga", "1c", 0.5, 0.5, 0]], "relaxed_in": "r²SCAN", "starting_structure": "a calculated one from the Alexandria database"}, "ground_state": {"method": "r²SCAN", "program": "dft", "energy_above_hull_meV_per_atom": 50, "magnetic_order": "ferromagnetic", "kind_of_order_is_decided_in_this_method": false}, "notes_on_the_results": {"notes": ["With 2% less and more volume (steps of 0.02 in ln V), and the shape and atoms relaxed, in the same magnetic order, the pressure changes by +1.12 and −1.03 GPa, which is a bulk modulus of 53.7 GPa. Each 1% of volume changes a by 0.32% and c by 0.35%.", "The integral of the spin density's size, which is 0.13 μB per atom, changes by +4.02% when squeezed and by −4.24% when stretched, so d ln m/d ln V is −2.06. The net moment changes by +0.019 and −0.020 μB per formula unit.", "The remaining notes are on the crystal's structure and ground state.", "Another structure of this formula, one from the Materials Project in space group Fm-3m, lies 25 meV per atom below the crystal.", "The magnetic order is undecided, since a rougher run with opposed spins, which are slight within the atomic spheres, ended near or below parallel spins and wasn't followed up. DFT often gives a metal weak moments that the real one lacks, so this one's may not be real."]}, "run_times": {"this_property": ["r²SCAN relaxation in a fixed cell, 7 runs (4 atoms, 1,944 k-points, spin-polarised, 1 step): 17 to 32 s each on 16 vCPUs (Intel Xeon), summing to 2.6 min."]}}